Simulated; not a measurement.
{"formula": "MgTiTeO6", "space_group": "P-31c", "property": "Bader charges", "method": {"name": "r²SCAN, with Bader's analysis of the density", "program": "our DFT code", "known_error": "In our tests on over 100 crystals, our DFT code's and VASP's mean charges of an element differed by 0.01 e in the median, and by about 0.3 e at most, in perchlorates, where our DFT code's match a calculation with all the electrons."}, "notes": ["A Bader charge is not an oxidation state: in a salt it's usually smaller, and in an alloy it also counts how the atoms share the space.", "Our own script averages the atoms' charges, and gives any maximum of the density on a bond between two like atoms of a non-metal or metalloid to those atoms.", "The values leave out spin–orbit coupling.", "The remaining notes are on the crystal's structure and ground state.", "In a wide-gap oxide of Ti, V, Nb, Ta, Mo or W, the gap in r²SCAN is typically 0 to 15% below the measured edge of absorption, by our tests."], "caution": "The crystal's structure or ground state is in some doubt; see the notes after the results.", "structure": {"cell": {"a": 5.071, "c": 9.041}, "sites": [["Mg", "2b", 0, 0, 0], ["Ti", "2c", "1/3", "2/3", 0.25], ["Te", "2d", "2/3", "1/3", 0.25], ["O", "12i", 0.0061, 0.3578, 0.6343]], "relaxed_in": "r²SCAN", "starting_structure": "a calculated one from the Alexandria database"}, "values": {"mean_charges_e": {"Mg": 1.79, "Ti": 2.36, "Te": 3.45, "O": -1.27}, "mean_basin_volumes_Å3": {"Mg": 5.2, "Ti": 6.8, "Te": 8.3, "O": 13.4}}, "ground_state": {"method": "r²SCAN", "program": "our DFT code", "energy_above_hull_meV_per_atom": 54, "magnetic_order": "none"}, "notes_on_the_results": {"notes": ["The remaining notes are on the crystal's structure and ground state.", "The crystal lies 54 meV per atom above another structure of this formula, one from our own calculations in space group P4_2nm."]}, "run_times": {"this_property": ["Our DFT code, r²SCAN single point with Bader charges (18 atoms, 256 k-points): 24 s on 4 vCPUs (AMD EPYC)."]}}